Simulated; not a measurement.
{"formula": "Ca6Au5In", "space_group": "Cmmm", "property": "optical response and colour of a metal", "method": {"name": "r²SCAN", "program": "dft", "known_error": "In our tests on 21 metals, its reflectance near 633 nm missed the measured one by 4 percentage points in the median, but by 19 to 28 in copper, TiN and AuAl₂, and in an earlier test by 38 in VN."}, "notes": ["The spectrum is that of independent particles, without local fields or spin–orbit coupling. The free electrons' damping isn't calculated, but taken as 0.1 eV. The transitions between bands are smeared by 0.1 eV, and their lifetimes, which would smooth peaks and dips, are left out.", "A reflectance is a flat surface's at normal incidence, and the colour is that of its mirror reflection in daylight. They and ε are means over polarisations. The film is free-standing and has that mean ε, and the sunlight is AM1.5G. The sphere is far smaller than the wavelength, and a value for a range is a mean over photon energy. The dip is the lowest clear local minimum from 390 to 750 nm, and its place is only rough.", "r²SCAN puts the filled d bands of Au too high, so any transitions from them begin too low, in a true metal by some tenths of an eV.", "The lowest plasmon is taken as the first energy at which ε₁ rises through zero with an ε₂ under 2, or under 5 if that zero is sharp. The strongest peak of energy loss can lie far higher. Over 8 eV ε₁ often grazes zero, so the plasmon can be many eV wide, and another zero could have counted. Its energy hasn't been tested against measurement."], "values": {"unscreened_plasma_energy_of_free_electrons_eV": 4.93, "least_unscreened_plasma_energy_over_polarisations_eV": 4.29, "polarisation_of_plasmon_and_onset": "along c", "lowest_plasmon_eV": 10.85, "interband_onset_eV": null, "reflectance_percent": {"450 nm": 38, "550 nm": 55, "633 nm": 73, "650 nm": 75}, "permittivity_at_633_nm": {"ε1": -7.5, "ε2": 4.3}, "dip_in_reflectance": {"wavelength_nm": 480, "reflectance_percent": 34}, "interband_ε2": {"0.5 eV": 99, "0.75 eV": 40, "1 eV": 16, "1.25 eV": 8.4, "1.5 eV": 5.7, "2 eV": 3.9, "3 eV": 6.1, "5 eV": 5.1}, "plasmonic_quality_−ε1/ε2_at_633_nm": 1.8, "colour_CIELAB": {"L*": 79, "a*": 10, "b*": 21, "C*": 23}, "sunlight_absorbed_by_an_opaque_piece_percent": 29, "daylight_through_a_10_nm_film_percent": 62, "width_of_hyperbolic_range_eV": 0.0, "absorption_of_a_small_sphere_in_water_um2_per_um3": {"400 to 700 nm": 41, "700 to 1350 nm": 3.6}, "mean_interband_ε2_from_800_to_2500_nm": 27}, "structure": {"cell": {"a": 5.154, "b": 15.528, "c": 7.268}, "sites": [["Ca", "4k", 0, 0, 0.2382], ["Ca", "8n", 0, 0.3286, 0.2506], ["Au", "2b", 0.5, 0, 0], ["Au", "4i", 0, 0.1681, 0], ["Au", "4j", 0, 0.1546, 0.5], ["In", "2c", 0.5, 0, 0.5]], "relaxed_in": "r²SCAN", "starting_structure": "a calculated one from the Alexandria database"}, "ground_state": {"method": "r²SCAN", "program": "dft", "energy_above_hull_meV_per_atom": 52, "magnetic_order": "none"}, "notes_on_the_results": {"notes": ["The free electrons' plasma energy is 4.93 eV (4.6 along a, 4.3 along b and 5.7 along c). The plasmon is given for light polarised along c, where the crystal conducts best. That polarisation's ε₁ first rises through zero at 2.44 eV, but with an ε₂ of 4.2 that is too damped to count as a plasmon. With such a loss a zero counts only if its width is under a fifth of its energy, and this one's width is 0.66 eV. The lowest zero that is sharp, or has little loss, is the plasmon at 10.85 eV.", "Up to 8 eV, the mean ε₂ of the transitions between bands has local peaks of 6.3 at 2.8 eV and 5.1 at 5.0 eV. For light polarised along c, the ε₂ of the transitions between bands is already over 1 at 0.3 eV, the lowest energy that is looked at, so no onset is given. A clear window, in which it stays under 1 just above the plasmon, is looked for only where the plasmon lies under 5 eV.", "At 633 nm, depending on the polarisation, it reflects 74% along a, 74% along b and 71% along c, a contrast of 3 points.", "Between 0.5 and 5 eV, a small sphere of it in water absorbs with its most prominent peak at 2.33 eV, where its cross-section for each volume is 58 μm² per μm³ and ε is −3.8 + 3.9i for the polarisation that absorbs most. The sphere's plasmon needs ε₁ near −3.5 and a small ε₂.", "From 2.44 eV to 2.74 eV, ε₁ is negative for one polarisation and positive for another, and that is the widest of several such stretches. But to count as hyperbolic it has to be larger in size than ε₂ in both, and no such range is 0.05 eV wide. Within that stretch it comes nearest at 2.56 eV, where ε is −1.4 + 4.4i along a, −1.3 + 4.6i along b and 1.7 + 5.4i along c.", "The remaining notes are on the crystal's structure and ground state.", "Spin–orbit coupling takes the ground state's density of states at the Fermi level from 0.64 to 0.50 per eV per atom."]}, "run_times": {"this_property": ["r²SCAN single point with independent-particle optics (12 atoms, 192 k-points, 96-point k-mesh for the optics, 197 bands, k·p interpolation between the k-points): 2.5 min on 4 vCPUs (AMD EPYC)."]}}